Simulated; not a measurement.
{"formula": "SrLaAgSe3", "space_group": "P2_1/m", "property": "spin–orbit splittings at the band edges", "method": {"name": "r²SCAN with spin–orbit coupling", "program": "dft", "known_error": "In our tests on 11 semiconductors with no atom heavier than tellurium, r²SCAN's split-off energies were typically 5% under the measured ones (in Carrier and Wei, arXiv:cond-mat/0403409), while its gaps are usually too narrow, and its spin splittings have had only one test against measurement (Sakano et al., arXiv:1205.3005)."}, "notes": ["The bands, and so the gap, were made self-consistent with spin–orbit coupling, with no atom moved.", "The crystal has an inversion, which with time reversal keeps every level twofold, so no band's spins are split.", "Coordinates of k are in the reciprocal axes of the conventional cell.", "The remaining notes are on the crystal's structure and ground state.", "r²SCAN+rVV10 puts Cu's and Ag's filled d levels too high, so such a compound's gap is typically 0.6 to 1.1 eV too narrow, and can close."], "values": {"r²SCAN_gap_without_the_coupling_eV": 1.55, "r²SCAN_gap_with_the_coupling_eV": 1.53, "valence_top_at": "Γ", "conduction_bottom_at": "zone-boundary point k = (0, 0, 0.5)", "valence_spin_splitting_meV": 0, "valence_spin_splitting_coefficient_α_eV_Å": 0, "conduction_spin_splitting_meV": 0, "conduction_spin_splitting_coefficient_α_eV_Å": 0}, "structure": {"cell": {"a": 7.897, "b": 4.274, "c": 10.053, "beta": 103}, "sites": [["Ag", "2e", 0.0842, 0.25, 0.0858], ["Sr", "2e", 0.2795, 0.25, 0.8094], ["La", "2e", 0.719, 0.25, 0.6463], ["Se", "2e", 0.0147, 0.25, 0.3309], ["Se", "2e", 0.549, 0.25, 0.3485], ["Se", "2e", 0.7191, 0.25, 0.9531]], "relaxed_in": "r²SCAN+rVV10", "starting_structure": "a calculated one from the Open Quantum Materials Database"}, "ground_state": {"method": "r²SCAN+rVV10", "program": "dft", "energy_above_hull_meV_per_atom": 38, "magnetic_order": "none"}, "notes_on_the_results": {"notes": ["Without the coupling, neither edge is a threefold level that lies clear of the other bands, so no split-off energy is given."]}, "run_times": {"this_property": ["r²SCAN single point, 2 runs (12 atoms): 12 s (30 k-points) and 26 s (120 k-points) on 4 vCPUs (AMD EPYC).", "r²SCAN single point with band energies (12 atoms, 30 k-points, bands at 85 k-points): 12 s on 16 vCPUs (AMD EPYC).", "r²SCAN single point with band energies (12 atoms, 30 k-points, bands at 11 k-points): 16 s on 4 vCPUs (AMD EPYC).", "r²SCAN+SOC single point with band energies (12 atoms, 30 k-points, with a search for the band edges over many further k-points): 20 s on 16 vCPUs (AMD EPYC).", "Together these used 12 vCPU-minutes."]}}